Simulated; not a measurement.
{"formula": "Ca2NiAs2", "space_group": "Cmc2_1", "property": "orbital make-up of the electronic states", "method": {"name": "r²SCAN, with Löwdin's projections of the states", "program": "our DFT code", "known_error": "In our tests on 61 crystals, our DFT code and VASP agreed within 0.05 eV on a centre and 1 point on a share nine times in ten, but another choice of orbitals often changes a share by 10 to 60% of itself, and typically moves a centre by 0.1 eV, or by 0.3 for an early metal's d and 0.7 for a metal's p."}, "notes": ["Our DFT code projects the states on free atoms' orbitals, made orthogonal by Löwdin's method, and our own script averages over energy, so counts and shares are approximate.", "A shell's centre is the mean energy of the middle 80% of its filled states, over all its element's atoms, and its marks are the means around their 10% and 90% points. Its count includes its share of the bonds, so a formally empty shell has one too.", "Energies are from the Fermi level, and states are counted down to −12 eV, or −17 for As 4s and As 4p. A shell may have gaps between its marks, so its centre is a mean and needn't be a level. Weight in a distant band can pull a mark far out, and the centre too.", "Densities of states are of both spins, and are converged to about 5%, except beside narrow peaks and in dips. Those at the Fermi level are averaged over about 0.1 eV, so beside a steep edge they take in its tail.", "The rest of the states lies in shells that aren't named, such as most elements' outer s, or in no orbital, as between the atoms. Most metals' empty p shells aren't projected on, so their neighbours' counts and shares take in part of that weight.", "The empty d shell of Ca is projected on for the shares, and not for the counts.", "The d shell of Ca is wide enough to take in part of the neighbours' states, so its weight at the Fermi level can be too high."], "caution": "The crystal's structure or ground state is in some doubt; see the notes after the results.", "structure": {"cell": {"a": 4.16, "b": 15.2, "c": 7.138}, "sites": [["Ca", "4a", 0, 0.0288, 0], ["Ca", "4a", 0, 0.2115, 0.3216], ["Ni", "4a", 0, 0.4085, 0.1396], ["As", "4a", 0, 0.159, 0.711], ["As", "4a", 0, 0.437, 0.7922]], "relaxed_in": "r²SCAN", "starting_structure": "a calculated one from the Alexandria database"}, "values": {"filled_shells": {"Ni 3d": {"electrons_per_atom": 8.8, "centre_eV": -2.01, "lower_mark_eV": -3.3, "upper_mark_eV": -0.6}, "As 4s": {"electrons_per_atom": 1.8, "centre_eV": -10.47, "lower_mark_eV": -11.0, "upper_mark_eV": -8.6}, "As 4p": {"electrons_per_atom": 4.6, "centre_eV": -2.32, "lower_mark_eV": -4.0, "upper_mark_eV": -0.6}}, "states_at_the_fermi_level_per_eV_per_atom": 0.46, "mean_states_per_eV_per_atom_in_ranges_from_the_fermi_level": {"−1.5 to 0 eV": 0.81, "−0.3 to 0 eV": 0.59, "0 to 0.3 eV": 0.4, "0 to 1.5 eV": 0.27}, "shares_at_the_fermi_level_percent": {"Ni 3d": 42, "As 4p": 38, "Ca 3d": 15, "the rest": 5}, "states_at_the_fermi_level_per_eV_per_atom_of_its_element": {"Ca 3d": 0.18, "Ni 3d": 0.95, "As 4s": 0.005, "As 4p": 0.43}}, "ground_state": {"method": "r²SCAN", "program": "our DFT code", "energy_above_hull_meV_per_atom": 90, "magnetic_order": "antiferromagnetic"}, "notes_on_the_results": {"notes": ["Within 1.5 eV of the Fermi level the density of states, per eV and atom and averaged over about 0.1 eV, is highest (1.22) at the lower end of that range. Within 1.5 eV of the Fermi level it is lowest (0.000) at the upper end of that range.", "The remaining notes are on the crystal's structure and ground state.", "Another structure of this formula, one from Alexandria in space group C2/m, lies 40 meV per atom below the crystal.", "Only some starts reach its moments, and DFT often gives such a metal moments that the real one lacks, so this one's may not be real."]}, "run_times": {"this_property": ["Our DFT code, r²SCAN single point with density of states, 2 runs (20 atoms, 135 k-points, 720-point k-mesh for the density of states, spin-polarised): 3.1 to 4.8 min each on 16 vCPUs.", "Of these, the runs added for the analysis of the shells (methods run: r²SCAN) used 76 vCPU-minutes.", "Of these, the runs added for the analysis of the Fermi level (methods run: r²SCAN) used 50 vCPU-minutes.", "A calculation may also rest on runs that weren't added for it."]}}